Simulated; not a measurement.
{"material": "amorphous Si₈₉Zr₁₁ oxide", "family": "silicate glasses and oxynitrides", "design": {"base": "Si", "second": "Zr", "second_percent": 11, "third": null, "third_percent": 0, "fourth": null, "fourth_percent": 0, "nitrogen": 0}, "nominal_atomic_percent": {"O": 66.67, "Si": 29.67, "Zr": 3.67}, "method": "The learned potential PET-MAD-S 1.6 cooled 6 melts of about 100 atoms (starting temperature 4200 to 4500 K) at 92 to 99 K/ps, with its pressure corrected to DFT's, to 45% of their starting temperature, and then to 300 K in a few ps. r²SCAN+rVV10 then relaxed each glass's atoms and volume at 0 K. Springs kept the hot anions from pairing. So fast a quench leaves more disorder than a real glass has, and the composition may really crystallise or unmix. VASP then calculated the cells in r²SCAN+rVV10 at one k-point, without spin. A cell counts as relaxed if no force is over 0.15 eV/Å. A learned potential proposes how the ions follow a strain or a field, and directions in which it slides are pinned. That can leave one cell's modulus a fifth too high. The moduli are Voigt's averages, an upper bound. Neighbours are counted within 1.32 times the cation's usual distance to its three nearest anions, and their means are over the cations. The mean bond length averages each kind of bond's median. The formation energy is from the elements' crystals and molecules, whose runs had their own cutoff and k-meshes, with no correction. The electrons' responses are plain r²SCAN's. The spectrum is of independent electrons on a finer mesh, with the empty bands raised by HSE06's shift. Tauc's line is fitted where α is 30,000 to 100,000 per cm, and no gap is given where it ends well below the cells' lowest transitions. The index is at 633 nm, from ε∞ in a finite field, with that spectrum's dispersion.", "check_against_measurements": {"summary": "Against measurements on dense films and bulk glasses of oxides and oxynitrides, this method's mean error, and its root-mean-square error in a change, were: density 1% low and 5% (45 cases); Young's modulus 18% low and 21% (29 cases); index 1% high and 3% (34 cases); dielectric constant κ 3% low and 37% (76 cases); Tauc gap 13% low and 23% (31 cases, and 1 with no value). Over amorphous materials of all sorts, they were 1% high and 2% for 50 bond lengths, and 1% high and 13% for 53 coordination numbers. No formation energy or thermal conductivity was compared.", "properties": {"density": {"bar": "met", "least_change_taken_as_resolved": "12%"}, "Young's modulus": {"bar": "missed, with an error in a change of 21% (23% among films), against a bar of 11% and 64% for predicting no change", "least_change_taken_as_resolved": "26%"}, "refractive index": {"bar": "missed, with an error in a change of 4.1% among films, against a bar of 3.5% and 19% for predicting no change", "least_change_taken_as_resolved": "7%"}, "dielectric constant κ": {"bar": "missed, with an error in a change of 37% (45% among films), against a bar of 15% and 90% for predicting no change", "least_change_taken_as_resolved": "57%"}, "Tauc gap": {"bar": "missed, with an error in a change of 23%, against a bar of 9% and 39% for predicting no change", "least_change_taken_as_resolved": "26%"}, "mean bond length": {"bar": "missed, with an error in a change of 2.7% among films, against a bar of 2% and 22% for predicting no change", "least_change_taken_as_resolved": "4%"}, "mean coordination number": {"bar": "missed, with an error in a change of 13% (15% among films), against a bar of 10% and 69% for predicting no change", "least_change_taken_as_resolved": "17%"}}}, "density_g_per_cm3": {"mean": 2.481, "standard_error": 0.048, "cells": 6}, "youngs_modulus_gpa": {"mean": 65.112, "standard_error": 5.396, "cells": 6}, "refractive_index": {"mean": 1.531, "standard_error": 0.012, "cells": 4}, "static_dielectric_constant": {"mean": 4.716, "standard_error": 0.112, "cells": 4}, "tauc_gap_ev": {"mean": 6.347, "standard_error": 0.228, "cells": 4}, "mean_coordination": {"mean": 4.105, "standard_error": 0.035, "cells": 6}, "mean_bond_length_angstrom": {"mean": 1.669, "standard_error": 0.005, "cells": 6}, "formation_energy_ev_per_atom": {"mean": -3.026, "standard_error": 0.008, "cells": 6}, "reuss_lower_bound_on_youngs_modulus_gpa": 57.209, "neighbours": {"O": {"Si": {"number": 1.782, "median_distance_angstrom": 1.62}, "Zr": {"number": 0.27, "median_distance_angstrom": 1.999}}, "Si": {"O": {"number": 4.006, "median_distance_angstrom": 1.62}}, "Zr": {"O": {"number": 4.909, "median_distance_angstrom": 1.999}}}, "spectrum": {"note": "Near and below the gap it includes the defect states that so fast a quench leaves.", "photon_energy_ev": [5.3, 5.8, 6.3, 6.8, 7.3, 7.8, 8.3, 8.8, 9.3], "epsilon_2": [0.0, 0.002, 0.025, 0.126, 0.442, 0.668, 0.772, 0.766, 0.95]}, "notes_on_the_results": {"remarks": ["HSE06's highest filled and lowest empty levels at Γ, which may be a defect's, lie 5.59, 5.99, 6.58, 6.32 eV apart in the cells. It puts the six levels on each side of the gap 1.24 eV further apart, on average, than r²SCAN does.", "Tauc's line is fitted to the cells' mean r²SCAN spectrum of independent electrons, raised by that much, where α is 30,000 to 100,000 cm⁻¹. α first reaches 10,000 cm⁻¹ at 6.60 eV and 100,000 cm⁻¹ at 7.35 eV.", "The cells' own indices are 1.526, 1.540, 1.501, 1.556, and those cells' mean density is 2.527 g/cm³."]}, "run_times": ["melt and quench on the learned potential PET-MAD-S 1.6 (with VASP's single points, to correct its pressure), 6 runs (99 to 102 atoms): 2,711 to 7,871 s each on 4 vCPUs (AMD EPYC, Intel Xeon).", "r²SCAN+rVV10 relaxation in VASP, 6 runs (99 to 102 atoms): 196 to 1,051 s each on 16 vCPUs (AMD EPYC, Intel Xeon).", "r²SCAN response to a field in VASP, 4 runs (99 to 102 atoms): 935 to 2,505 s each on 16 vCPUs (AMD EPYC, Intel Xeon).", "r²SCAN response to a field in VASP (again, by damped steps, as the Born charges had missed their sum rule) (102 atoms): 3,181 s on 16 vCPUs (AMD EPYC).", "r²SCAN+rVV10 force constants in VASP, 4 runs (99 to 102 atoms): 437 to 1,153 s each on 16 vCPUs (AMD EPYC, Intel Xeon).", "r²SCAN+rVV10 elastic constants in VASP, 6 runs (99 to 102 atoms): 756 to 1,212 s each on 16 vCPUs (AMD EPYC, Intel Xeon).", "HSE06 levels in VASP, 4 runs (99 to 102 atoms): 103 to 196 s each on 16 vCPUs (AMD EPYC, Intel Xeon).", "r²SCAN optical spectrum in VASP, 4 runs (99 to 102 atoms): 530 to 930 s each on 16 vCPUs (AMD EPYC, Intel Xeon)."]}